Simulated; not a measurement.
{"material": "amorphous SiO₂/largely crystalline HfO₂ with an oxide layer of 75% Ho and 25% Gd", "family": "dipole layers between amorphous silica and largely crystalline hafnia", "design": {"dopant": "Ho", "codopant": "Gd", "share": 25}, "added_cations_1e14_per_cm2": {"Gd": 1.81, "Ho": 5.44}, "method": "Learned potentials made this structure. NEP89 quenched the two films, and PET-MAD relaxed them, and then, with every mass set to 25 u, melted the middle of the stack at 5000 K, held it at 3200 K for 4.5 ps, cooled it to 1400 K in 9 ps and then to 100 K, and relaxed it. r²SCAN in VASP at 420 eV (PAW, Γ point, dipole correction) then relaxed it for up to 12 steps, towards 0.12 eV/Å. Atoms tagged 0 stayed where the potentials put them, and those tagged 2 moved as one body. A threshold shift is the vacuum step of a blank, which is the same stack with a layer of HfO₂, less this stack's. The learned potential is poor for open 4f shells, so it melted Y in place of Gd, and only the DFT relaxation tells the two apart. There Gd is trivalent, with its 4f electrons held in the core, so their levels are left out of the gap. The learned potential is poor for open 4f shells, so it melted Y in place of Ho, and only the DFT relaxation tells the two apart. There Ho is trivalent, with its 4f electrons held in the core, so their levels are left out of the gap. Our DFT code has no PAW file of Eu, Gd or Yb with 4f in the core, so VASP calculated these cells. The undoped ones are our DFT code's.", "check_against_measurements": "This method missed its check: for six elements, differences between mean shifts were 0.32 V off, where 0.25 was allowed and predicting no change gives 0.44. That supports a large change's direction, and not its size. The other quantities are unchecked. Measured with Gd alone, in other stacks: about −0.35 V from a cap of unknown dose, though +0.11 V without the gate's silicon overlayer (Caraveo-Frescas et al., Applied Physics Letters, 2012). No measured shift was compared for Ho.", "limits": "There is no silicon channel, gate metal or fixed charge, and the layer was put at the interface by hand. The potentials have no explicit long-range electrostatics. PET-MAD's energies favour large dipoles more than r²SCAN's do, so it probably exaggerates differences between layers. The slab's free faces can set its gap. The melt's height is fixed by an assumed volume for each oxide, which the added thickness mostly repeats.", "note": "This is one small glass. Its step scatters from glass to glass by 0.6 to 1.2 V, depending on the layer, so only the mean of many is a prediction. A state's shares are of its weight inside VASP's PAW spheres, and another division would give other shares.", "caution": "Some of these results are doubtful; see the notes after them.", "zero_of_the_shifts": "The blank only adds HfO₂ to HfO₂, which should shift nothing, yet its vacuum step lies 0.26 ± 0.05 V from that of the stack with no layer, for an unknown cause. So the zero of these shifts is unsure by about that much, and those from the blank were mostly more negative than the measured ones. This layer's mean shift is negative from the blank and positive from the stack with no layer, so the calculation doesn't show which way it moves a threshold.", "threshold_shift_of_all_cells_V": {"mean": -0.245, "standard_error": 0.076, "cells": 127, "mean_from_the_stack_with_no_layer": 0.015}, "r2SCAN": {"vacuum_step_hafnia_less_silica_eV": 0.005, "slab_gap_eV": 3.734, "highest_filled_state_shares": {"Si": 0.0, "O": 0.91, "Hf": 0.09, "Ho": 0.0, "Gd": 0.0}, "lowest_empty_state_shares": {"Si": 0.07, "O": 0.25, "Hf": 0.35, "Ho": 0.27, "Gd": 0.05}, "threshold_shift_V": -1.605, "largest_force_left_eV_per_angstrom": 0.396, "dopants": {"Gd": {"effective_coordination_number": 5.61, "oxygen_bond_angstrom": 2.312, "share_of_its_oxygens_on_Si": 0.42, "share_of_its_oxygens_on_Hf": 0.67}, "Ho": {"effective_coordination_number": 5.62, "oxygen_bond_angstrom": 2.277, "share_of_its_oxygens_on_Si": 0.61, "share_of_its_oxygens_on_Hf": 0.61}}, "Si_O_Si_bridges": 38, "oxygens_on_one_Si": 20, "O_O_bonds": 0}, "structure_from_the_learned_potentials": {"cell_angstrom": [10.5, 10.5, 29.0], "elements": "Si Si Si Si O Si O O O O O O O O Si O Si O O O O Si Si O Si O Si Si O Si O Si O O Si O O Si Si O Si O O O Si O Si O O O O O O O O Si O O O Si O O O O O O Si O O O Si O O O O Hf Hf Hf O O Hf O Hf O Hf O O Hf O O Hf Hf O O Hf Hf O O Hf Hf O O O O Hf O O Hf O Hf O O Hf O O O O O O O Hf O O O O Hf Hf O O O O O Hf Hf O O O O O O O O Hf Hf O Ho Ho O O O O O O O Ho O O Ho Ho Gd O O Ho Gd", "tags": "10110101010010101001100110010000001010010001110011011111001011010101111012222222211112211112212111111122111221212121221211121121221112221212222211111111111111111111", "positions_angstrom": [[6.046, 0.144, 11.286], [0.029, 0.477, 6.13], [1.634, 0.967, 12.842], [1.888, 0.564, 9.797], [0.359, 4.674, 5.49], [7.025, 2.78, 10.804], [9.82, 3.483, 7.513], [9.111, 0.701, 11.909], [0.684, 6.24, 7.7], [7.011, 1.213, 10.541], [0.181, 1.954, 5.478], [3.672, 9.9, 7.782], [10.399, 7.504, 9.853], [10.15, 7.222, 5.502], [4.585, 3.991, 9.395], [7.643, 7.976, 5.579], [10.342, 6.126, 9.084], [6.54, 6.491, 7.378], [8.519, 3.264, 5.21], [5.136, 10.282, 10.007], [9.841, 6.492, 15.125], [5.299, 6.483, 8.389], [2.772, 0.63, 7.18], [0.449, 1.9, 13.354], [8.6, 9.771, 11.398], [7.267, 3.893, 7.432], [9.726, 9.904, 8.651], [2.058, 5.025, 10.847], [4.418, 3.445, 7.881], [9.18, 8.419, 6.006], [9.658, 9.838, 5.33], [4.358, 3.107, 6.311], [4.987, 6.878, 5.299], [2.139, 1.494, 8.408], [4.741, 6.548, 16.601], [1.559, 10.446, 6.338], [7.376, 6.868, 13.532], [0.732, 6.16, 6.07], [6.57, 6.749, 5.789], [4.917, 7.9, 9.128], [3.713, 6.039, 5.962], [9.44, 8.628, 7.625], [3.912, 6.239, 7.566], [5.398, 3.128, 10.526], [4.177, 9.322, 9.208], [4.7, 7.87, 13.376], [8.556, 4.02, 8.387], [9.779, 0.637, 7.574], [5.291, 0.739, 12.54], [5.905, 2.509, 14.76], [2.232, 6.563, 5.569], [1.96, 1.339, 11.202], [5.481, 5.348, 9.489], [9.514, 8.665, 12.204], [8.142, 3.344, 9.785], [9.506, 4.923, 15.528], [7.074, 5.351, 5.139], [8.817, 5.601, 8.71], [9.072, 3.992, 14.237], [9.993, 3.36, 5.901], [0.616, 5.043, 10.108], [2.757, 9.6, 10.05], [3.708, 4.437, 5.614], [0.514, 10.202, 9.628], [3.584, 1.677, 6.222], [2.891, 1.241, 13.804], [7.146, 3.866, 5.807], [3.08, 4.254, 9.859], [7.039, 9.438, 11.758], [8.604, 9.718, 9.768], [6.125, 7.708, 14.149], [5.812, 2.971, 5.577], [8.916, 3.124, 18.744], [0.675, 6.648, 23.808], [7.678, 6.647, 23.801], [4.178, 0.029, 22.331], [5.927, 2.693, 23.431], [7.677, 0.03, 22.332], [5.927, 4.164, 22.038], [9.43, 6.692, 21.845], [9.426, 2.693, 23.438], [1.075, 8.825, 16.164], [7.619, 4.505, 18.316], [9.417, 5.715, 18.29], [6.341, 0.598, 15.4], [5.928, 6.691, 21.845], [9.428, 4.164, 22.047], [4.165, 4.373, 18.331], [4.057, 0.371, 20.093], [0.705, 2.63, 19.988], [7.806, 9.681, 18.54], [7.678, 5.278, 22.328], [7.673, 3.841, 23.858], [6.671, 0.424, 17.307], [0.678, 5.28, 22.334], [9.515, 7.058, 19.674], [5.599, 6.139, 17.961], [0.913, 8.031, 19.281], [8.995, 2.042, 13.378], [0.556, 9.587, 18.007], [4.5, 10.352, 15.779], [4.153, 5.429, 20.126], [2.424, 1.444, 21.848], [2.426, 9.417, 22.047], [9.533, 1.519, 19.773], [0.644, 0.112, 20.13], [8.296, 0.789, 14.657], [0.675, 0.031, 22.334], [5.929, 1.441, 21.848], [5.954, 7.186, 19.755], [2.424, 6.695, 21.85], [7.776, 8.117, 20.053], [4.177, 5.279, 22.329], [3.964, 5.135, 16.356], [4.179, 6.646, 23.804], [9.283, 8.409, 17.999], [9.426, 9.415, 22.042], [4.178, 3.838, 23.856], [2.838, 2.958, 18.557], [5.928, 9.413, 22.041], [2.355, 1.346, 19.71], [7.882, 0.322, 20.164], [7.447, 5.558, 20.05], [0.677, 1.398, 23.809], [8.018, 4.822, 16.282], [3.49, 6.166, 12.991], [2.427, 2.692, 23.434], [9.561, 0.443, 18.028], [7.676, 9.089, 23.859], [0.674, 9.09, 23.859], [2.272, 5.734, 18.167], [0.666, 5.648, 20.278], [2.482, 6.857, 19.816], [2.426, 7.943, 23.435], [4.178, 9.088, 23.858], [0.677, 3.841, 23.861], [5.905, 3.503, 18.249], [7.677, 1.398, 23.808], [4.053, 8.065, 19.633], [4.176, 1.396, 23.803], [2.427, 4.165, 22.045], [9.427, 1.444, 21.851], [5.928, 7.941, 23.431], [9.426, 7.942, 23.432], [7.38, 3.147, 12.341], [1.508, 6.559, 16.194], [4.407, 2.605, 13.137], [6.144, 8.592, 18.26], [6.834, 9.058, 14.719], [2.379, 4.458, 12.335], [2.245, 7.043, 14.193], [1.5, 9.833, 12.946], [2.29, 0.137, 18.022], [5.834, 6.662, 15.406], [4.442, 9.886, 18.087], [2.544, 6.622, 11.167], [3.695, 7.786, 16.589], [6.809, 4.588, 14.354], [2.9, 9.332, 14.817], [8.941, 8.283, 14.291], [4.885, 4.819, 13.327], [0.366, 4.503, 16.294], [1.1, 8.377, 11.293], [0.596, 4.215, 18.571]]}, "structure_after_r2SCAN": {"cell_angstrom": [10.5, 10.5, 29.0], "elements": "Si Si Si Si O Si O O O O O O O O Si O Si O O O O Si Si O Si O Si Si O Si O Si O O Si O O Si Si O Si O O O Si O Si O O O O O O O O Si O O O Si O O O O O O Si O O O Si O O O O Hf Hf Hf O O Hf O Hf O Hf O O Hf O O Hf Hf O O Hf Hf O O Hf Hf O O O O Hf O O Hf O Hf O O Hf O O O O O O O Hf O O O O Hf Hf O O O O O Hf Hf O O O O O O O O Hf Hf O Ho Ho O O O O O O O Ho O O Ho Ho Gd O O Ho Gd", "tags": "10110101010010101001100110010000001010010001110011011111001011010101111012222222211112211112212111111122111221212121221211121121221112221212222211111111111111111111", "positions_angstrom": [[5.998, 0.156, 11.331], [0.029, 0.477, 6.13], [1.514, 1.275, 12.641], [1.842, 0.574, 9.773], [0.359, 4.674, 5.49], [6.966, 2.732, 10.686], [9.82, 3.483, 7.513], [9.061, 0.851, 11.763], [0.684, 6.24, 7.7], [6.912, 1.169, 10.442], [0.181, 1.954, 5.478], [3.672, 9.9, 7.782], [10.439, 7.531, 9.905], [10.15, 7.222, 5.502], [4.529, 3.997, 9.38], [7.643, 7.976, 5.579], [10.338, 6.17, 9.1], [6.54, 6.491, 7.378], [8.519, 3.264, 5.21], [5.001, 10.234, 10.154], [9.668, 6.707, 14.797], [5.299, 6.483, 8.389], [2.772, 0.63, 7.18], [0.325, 2.18, 13.175], [8.608, 9.855, 11.375], [7.267, 3.893, 7.432], [9.726, 9.904, 8.651], [2.025, 5.046, 10.82], [4.418, 3.445, 7.881], [9.18, 8.419, 6.006], [9.658, 9.838, 5.33], [4.358, 3.107, 6.311], [4.987, 6.878, 5.299], [2.139, 1.494, 8.408], [4.305, 6.88, 16.06], [1.559, 10.446, 6.338], [7.331, 7.062, 13.378], [0.732, 6.16, 6.07], [6.57, 6.749, 5.789], [4.913, 7.916, 9.098], [3.713, 6.039, 5.962], [9.44, 8.628, 7.625], [3.912, 6.239, 7.566], [5.342, 3.071, 10.444], [4.109, 9.303, 9.241], [4.758, 8.021, 12.631], [8.556, 4.02, 8.387], [9.779, 0.637, 7.574], [5.349, 0.857, 12.617], [5.655, 2.814, 14.463], [2.232, 6.563, 5.569], [1.922, 1.558, 11.04], [5.441, 5.341, 9.488], [9.508, 8.832, 12.281], [8.137, 3.286, 9.739], [9.276, 5.154, 15.151], [7.074, 5.351, 5.139], [8.817, 5.601, 8.71], [8.926, 4.192, 13.873], [9.993, 3.36, 5.901], [0.578, 5.041, 10.094], [2.666, 9.598, 10.039], [3.708, 4.437, 5.614], [0.454, 10.265, 9.652], [3.584, 1.677, 6.222], [2.767, 1.546, 13.601], [7.146, 3.866, 5.807], [3.032, 4.184, 9.882], [7.055, 9.512, 11.793], [8.58, 9.699, 9.751], [6.014, 7.945, 13.683], [5.812, 2.971, 5.577], [8.468, 3.416, 18.267], [0.228, 6.962, 23.267], [7.231, 6.962, 23.26], [3.731, 0.343, 21.789], [5.48, 3.008, 22.89], [7.23, 0.345, 21.791], [5.48, 4.478, 21.497], [8.982, 7.007, 21.304], [8.979, 3.007, 22.896], [0.546, 9.081, 15.647], [7.193, 4.784, 17.825], [8.975, 6.004, 17.814], [6.012, 0.851, 14.956], [5.481, 7.006, 21.304], [8.981, 4.479, 21.506], [3.708, 4.712, 17.808], [3.615, 0.691, 19.584], [0.271, 2.866, 19.48], [7.395, 9.962, 18.015], [7.231, 5.593, 21.787], [7.226, 4.155, 23.317], [6.288, 0.738, 16.887], [0.23, 5.595, 21.792], [9.117, 7.366, 19.149], [5.137, 6.446, 17.403], [0.464, 8.34, 18.758], [8.882, 2.184, 13.215], [0.124, 9.895, 17.515], [4.191, 10.662, 15.435], [3.708, 5.747, 19.59], [1.977, 1.759, 21.307], [1.979, 9.731, 21.506], [9.082, 1.806, 19.253], [0.208, 0.384, 19.581], [8.085, 0.922, 14.437], [0.228, 0.345, 21.792], [5.482, 1.755, 21.307], [5.542, 7.473, 19.232], [1.976, 7.01, 21.309], [7.39, 8.392, 19.491], [3.73, 5.594, 21.788], [3.403, 5.532, 15.75], [3.732, 6.96, 23.262], [8.845, 8.706, 17.32], [8.979, 9.73, 21.501], [3.731, 4.153, 23.315], [2.452, 3.257, 18.111], [5.481, 9.728, 21.5], [1.911, 1.617, 19.183], [7.457, 0.596, 19.638], [6.959, 5.845, 19.517], [0.23, 1.713, 23.267], [7.744, 5.056, 15.824], [3.517, 6.393, 12.781], [1.98, 3.007, 22.892], [9.15, 0.739, 17.521], [7.229, 9.404, 23.317], [0.227, 9.405, 23.318], [1.891, 6.07, 17.677], [0.246, 6.007, 19.762], [2.074, 7.212, 19.307], [1.979, 8.258, 22.894], [3.731, 9.402, 23.316], [0.23, 4.155, 23.32], [5.444, 3.858, 17.706], [7.23, 1.712, 23.266], [3.648, 8.383, 19.12], [3.729, 1.711, 23.261], [1.98, 4.48, 21.503], [8.979, 1.758, 21.31], [5.48, 8.256, 22.89], [8.979, 8.256, 22.89], [7.281, 3.182, 12.195], [1.26, 6.766, 15.657], [4.275, 2.841, 12.811], [5.74, 8.867, 17.756], [6.527, 9.249, 14.514], [2.294, 4.587, 12.35], [2.049, 7.493, 13.641], [1.365, 10.154, 12.719], [1.889, 0.371, 17.455], [5.296, 6.878, 14.783], [4.109, 10.225, 17.655], [2.589, 6.63, 10.972], [3.28, 8.138, 16.121], [6.712, 4.807, 13.856], [2.477, 9.743, 14.643], [8.812, 8.686, 14.468], [4.882, 4.976, 12.758], [0.134, 4.703, 15.889], [1.055, 8.327, 11.521], [0.209, 4.512, 18.131]]}, "notes_on_the_results": {"known_limit": "Where our DFT code holds a lanthanide's 4f shell in the core, it uses pslibrary's PAW files with an added f projector. That projector was set by agreement with VASP, so a repeat in VASP isn't wholly independent. "}, "run_times": ["melt and quench of 2 cells with the learned potential PET-MAD, 64 runs (164 atoms): 2,476 to 5,236 s each on 4 vCPUs (AMD EPYC, Intel Xeon).", "r²SCAN relaxation in VASP, 128 runs (164 atoms): 1,748 to 6,874 s each on 16 vCPUs (AMD EPYC, Intel Xeon).", "HSE06 single point in VASP, 4 runs (164 atoms): 1,313 to 2,103 s each on 16 vCPUs (AMD EPYC, Intel Xeon)."]}